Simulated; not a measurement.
{"formula": "BaAgF6", "space_group": "P-1", "property": "relaxed structure and formation energy", "method": {"name": "r²SCAN", "program": "dft", "known_error": "On oxides and halides in our tests, it missed measured formation enthalpies by 0.07 eV per atom and volumes by 1% on average. Its competing phases and elements may have used any of our builds. Put on one zero, their energies agreed within 0.13 meV per atom in nine of ten, but about one magnetic run in fifty ended in another state."}, "notes": ["DFT took every step of the relaxation. No distortion of lower symmetry was looked for, except any that an order of spins or orbitals brings, so the crystal may be unstable against one.", "The hull is built from a list of measured and predicted phases of these elements, in the same method. Most of those were relaxed by a learned potential and then loosely by DFT, which in a few left the potential's cell as it was.", "In our tests the cohesive energies of 22 transition metals missed by 0.4 eV per atom on average, and a compound carries its elements' errors in proportion.", "A label such as F1 counts that element's sites, in the structure's order.", "The formation energy is relative to fcc Ag, bcc Ba and F₂ molecules.", "Its gap is called direct or indirect in the zone of the magnetic cell, which is twice as large as the crystal's primitive cell and folds its bands.", "r²SCAN can choose the wrong magnetic order, or give one to a crystal that really has none."], "caution": "Some of these results are doubtful; see the notes after them.", "structure": {"cell": {"a": 4.713, "b": 5.075, "c": 4.982, "alpha": 96.56, "beta": 98.29, "gamma": 98.62}, "sites": [["Ag", "1d", 0.5, 0, 0], ["Ba", "1g", 0, 0.5, 0.5], ["F", "2i", 0.1587, 0.7696, 0.0613], ["F", "2i", 0.269, 0.0593, 0.6672], ["F", "2i", 0.433, 0.3439, 0.2427]], "relaxed_in": "r²SCAN", "before_relaxation": {"source": "a calculated one from the Alexandria database", "space_group": "P-1", "cell": {"a": 4.904, "b": 5.646, "c": 5.795, "alpha": 94.96, "beta": 107.91, "gamma": 111.69}, "sites": [["Ag", "1a", 0, 0, 0], ["Ba", "1g", 0, 0.5, 0.5], ["F", "2i", 0.1546, 0.7579, 0.1568], ["F", "2i", 0.2157, 0.0062, 0.7641], ["F", "2i", 0.3737, 0.3381, 0.2768]]}}, "values": {"formation_energy_eV_per_atom": -2.258, "energy_above_hull_meV_per_atom": 0, "cohesive_energy_eV_per_atom": 3.53, "band_gap_eV": 0.72, "gap_is_direct": false, "least_direct_gap_eV": 0.79, "density_g_per_cm3": 5.17, "volume_Å3_per_atom": 14.43, "magnetic_order": "antiferromagnetic", "kind_of_order_is_decided_in_this_method": true, "net_moment_μB_per_formula_unit": 0.0, "dimensions_of_bonding": 3, "is_polar": false, "nearest_neighbours_Å": {"Ag–F": 1.93, "Ba–F": 2.73}, "neighbours": {"Ag": "6 F (4 at 1.93 and 2 at 2.10 Å) [AgF₆ octahedron, angles 84 to 96°]", "Ba": "12 F at 2.73 to 2.91 Å [BaF₁₂ cuboctahedron]", "F1": "1 Ag at 1.93 Å and 2 Ba at 2.84 and 2.91 Å", "F2": "1 Ag at 1.93 Å and 2 Ba at 2.88 and 2.90 Å", "F3": "1 Ag at 2.10 Å and 2 Ba at 2.73 and 2.75 Å"}, "shortest_distances_of_other_pairs_Å": {"Ag–Ba": 3.64}, "lowest_mixture_of_other_formulas": [{"formula": "BaAg2F8", "space_group": "I-4", "share_of_atoms": 0.688, "formation_energy_eV_per_atom": -2.065, "structure_is_by_analogy": true}, {"formula": "BaF2", "space_group": "Fm-3m", "share_of_atoms": 0.188, "formation_energy_eV_per_atom": -4.183, "structure_is_from": "the Materials Project"}, {"formula": "F2", "space_group": "C2/c", "share_of_atoms": 0.125, "formation_energy_eV_per_atom": -0.048, "structure_is_from": "the Materials Project"}], "energy_above_that_mixture_meV_per_atom": -48}, "notes_on_the_results": {"notes": ["Through its 6 F, Ag shares faces with 2 Ba, and corners with 6 Ba. Through its 12 F, Ba shares faces with 2 Ag, edges with 6 Ba, and corners with 6 Ag.", "Another structure of this formula, one from our own calculations in space group C2/m, lies 5 meV per atom above the crystal, which counts as a tie, and its volume is about 3% larger.", "Without a U, the gap in r²SCAN of a compound with moments on an open d shell can be several times too narrow."]}, "run_times": {"relaxation_and_ground_state": ["The learned potential PET-MAD, first guess at the structure, which DFT may not use (8 atoms): 13 s on 4 vCPUs (AMD EPYC).", "r²SCAN single point, 8 runs (8 atoms): from 9 s (168 k-points, light settings) to 17 s (168 k-points, spin-polarised, light settings) on 4 vCPUs (AMD EPYC), summing to 1.7 min.", "r²SCAN single point, 34 runs (spin-polarised): from 8 s (16 atoms, 84 k-points, light settings) to 16 s (16 atoms, 180 k-points) on 16 vCPUs, summing to 6.0 min.", "r²SCAN relaxation, 4 runs (8 atoms, spin-polarised): from 7 s (96 k-points, 2 steps) to 16 s (80 k-points, 12 steps) on 16 vCPUs (AMD EPYC), summing to 53 s.", "r²SCAN single point with band energies, 2 runs (16 atoms, 180 k-points, spin-polarised): 29 s (bands at 97 k-points) and 35 s (bands at 321 k-points) on 16 vCPUs (AMD EPYC).", "Together these used 2.3 vCPU-hours."]}}